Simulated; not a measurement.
{"formula": "Nb3In", "space_group": "Pm-3n", "property": "surface energy and work function", "of": {"face": "(1 0 0)", "terminations": ["Nb, with Nb2In at 1.33 Å beneath it as cut", "Nb2In, with Nb at 1.33 Å beneath it as cut"]}, "method": {"name": "r²SCAN on a slab", "program": "dft", "known_error": "In our r²SCAN tests, work functions were 0.2 eV too low on average and up to 0.7 (37 faces of 16 crystals), and five elements' mean surface energies within 21% of measurement; compounds' are untested."}, "notes": ["The surface stress is rough: in our test on one face of a metal, it went from 0.8 to 1.9 N/m with the mesh and the thickness.", "The cut breaks 32.0 Nb–Nb (2.65 to 3.25 Å) and 21.3 Nb–In (2.97 Å) bonds per nm², for the two new faces together.", "The slab's two sides differ, so its energy and stress are their means, and any pair of numbers is in the order of the terminations.", "The slab is bare and stoichiometric. A learned potential (PET-OMat) chose its cut and starting positions, from which r²SCAN relaxed it, with its middle held. A reconstruction may have been missed, and no other thickness was tried.", "The remaining notes are on the crystal's structure and ground state.", "A real form can lie above another if it is made at high pressure or temperature. DFT can also misrank two forms, as r²SCAN puts rutile above anatase, and hcp Co above bcc."], "values": {"mean_surface_energy_J_per_m2": 2.02, "work_function_eV": [3.73, 4.27], "mean_tensile_surface_stress_averaged_over_directions_N_per_m": 2.5, "outer_atoms_move_out_from_slab_middle_A": [{"Nb": -0.14}, {"Nb": -0.2, "In": 0.17}]}, "structure": {"cell": {"a": 5.306}, "sites": [["Nb", "6c", 0.25, 0, 0.5], ["In", "2a", 0, 0, 0]], "relaxed_in": "r²SCAN", "starting_structure": "a measured one from the Crystallography Open Database", "slab": {"atoms": 24, "thickness_A": 15.9, "surface_cell": {"a": 5.31, "b": 5.31, "gamma": 90.0}}}, "ground_state": {"method": "r²SCAN", "program": "dft", "energy_above_hull_meV_per_atom": 33, "magnetic_order": "none"}, "notes_on_the_results": {"notes": ["Another cut of this face gives 1.98 J/m².", "The remaining notes are on the crystal's structure and ground state.", "The crystal lies 33 meV per atom above another structure of this formula, one from Alexandria in space group P4/mmm."]}, "run_times": {"this_property": ["The learned potential PET-OMat, screening and relaxations of candidate slabs, 3 runs (at most 112 atoms): from 54 s (1 face) to 2.1 min (8 faces) on 16 vCPUs, summing to 4.0 min.", "r²SCAN relaxation in a fixed cell, 6 runs (cell with vacuum): from 3.5 min (24 atoms, 35 k-points, 5 steps) to 15 min (48 atoms, 21 k-points, 6 steps) on 16 vCPUs, summing to 45 min.", "r²SCAN single point, 8 runs: from 41 s (16 atoms, 832 k-points) to 4.5 min (48 atoms, 44 k-points, cell with vacuum) on 16 vCPUs, summing to 15 min.", "r²SCAN single point, 3 runs (8 atoms): from 33 s (1,573 k-points) to 2.8 min (1,440 k-points) on 4 vCPUs (Intel Xeon), summing to 4.9 min.", "Together these used 17 vCPU-hours.", "These runs were for 6 cuts of its faces together."]}}